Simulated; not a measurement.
{"formula": "GaSe", "space_group": "C2/m", "property": "point defect", "of": {"defect": "O on Se's site", "site": ["Se", "4i", 0.3438, 0, 0.3202]}, "method": {"name": "r²SCAN+rVV10 supercell at one k-point, searched from several starting structures in PBEsol, corrected for its size, and set against HSE06's band edges", "program": "VASP 6.6.1, with our DFT code for the band edges and the permittivity, and pydefect 0.10.1 for the correction"}, "notes": ["Charges from +2 to −2 were calculated, in a supercell of 48 atoms whose images lie 10.0 Å apart. There, at one mean-value k-point, away from Γ, VASP relaxed 19 defect structures with PBEsol, and then, with r²SCAN+rVV10, the best at each charge that the defect held. A relaxation stops, often at its first step in the second functional, once it is predicted to gain under 4 meV more in the first or 8 meV in the second, and that gain is counted. One that runs out of steps may have up to 50 meV left. The size correction (after Kumagai and Oba) uses a static permittivity of 6.2 to 11.2 by axis. Of three sites it is on the one that is lowest at a charge of 0, by 0.09 and 0.12 eV in PBEsol. Its other charges were started only there, and on another site its levels may differ.", "O₂ is taken as no richer than at 1000 K and 1 bar, and all else is at 0 K.", "The remaining notes are on the crystal's structure and ground state.", "The gap in r²SCAN+rVV10 is typically 20 to 30% too narrow, by our tests."], "caution": "Some of these results are doubtful; see the notes after them.", "structure": {"cell": {"a": 16.601, "b": 3.757, "c": 9.818, "beta": 104.74}, "sites": [["Ga", "4i", 0.0665, 0, 0.0876], ["Ga", "4i", 0.2539, 0, 0.699], ["Ga", "4i", 0.3623, 0, 0.5754], ["Se", "4i", 0.0441, 0, 0.3296], ["Se", "4i", 0.3438, 0, 0.3202], ["Se", "4i", 0.3423, 0, 0.9418]], "relaxed_in": "r²SCAN+rVV10", "starting_structure": "a calculated one from the Alexandria database"}, "values": {"host_band_gap_eV": 2.15, "stable_charges": [0, -2], "transition_levels": [{"charges": "0/-2", "above_valence_band_eV": 2.14, "below_conduction_band_eV": 0.02}], "formation_energy_with_fermi_level_at_valence_band_top_eV": {"0": 0.93, "-1": 3.6, "-2": 5.2}, "formation_energy_with_fermi_level_in_mid_gap_eV": 0.93, "growth_for_these_energies": {"favours_the_defect": "most", "chemical_potentials_from_elements_at_0_K_eV": {"O": -3.59, "Se": -1.32}, "in_equilibrium_with": ["solid GaO from our own calculations"]}}, "ground_state": {"method": "r²SCAN+rVV10", "program": "our DFT code", "energy_above_hull_meV_per_atom": 17, "magnetic_order": "none"}, "notes_on_the_results": {"notes": ["Aligned by the mean electrostatic potential, HSE06's valence-band top lies 0.21 eV below r²SCAN+rVV10's, and its conduction-band bottom 0.27 eV above r²SCAN+rVV10's, whose gap is 1.68 eV with the supercell's settings. Unless it is said below, a deep level stays put while those edges move, so its depth changes by that edge's shift.", "The level (0/−2) takes more than one electron at once (negative U), and there the charge −1 lies 0.53 eV higher.", "At a charge of 0, it has 3 Ga at 1.96 Å, where Se had 3 Ga at 2.45 Å, and lies 0.8 Å off the site. At a charge of −2, it has 3 Ga at 1.90 to 2.08 Å, where Se had 3 Ga at 2.45 Å, and lies 0.8 Å off the site, and one Ga atom has moved 1.8 Å off its site.", "That near the conduction-band bottom, and at so high a charge, (0/−2) may not lie in the gap at all, given the error of the correction for the cell's size.", "The level (0/−2) lies inside r²SCAN's own conduction band, and would leave the gap if it moved with that edge to HSE06's. An electron that might trap itself beside it wasn't sought. Only the nearest neighbours are listed, so longer bonds may be left out.", "The remaining notes are on the crystal's structure and ground state.", "The crystal lies 17 meV per atom above another structure of this formula, a measured one (COD 2105478) in space group P-6m2."], "on_the_method": {"known_error": "This sort of defect wasn't checked systematically, but donors' levels deeper than 0.1 eV were 0.4 eV from measured ones on average, and anion vacancies' 0.6 eV; formation energies were 0.5 eV off for Schottky and Frenkel pairs, nearly all in halides, and a like calculation of neutral oxygen vacancies was 0.8 eV off."}}, "run_times": {"this_property": ["Our DFT code, r²SCAN single point, 2 runs (12 atoms): 20 s (36 k-points) and 36 s (144 k-points) on 4 vCPUs (AMD EPYC).", "Our DFT code, r²SCAN single point with band energies (12 atoms, 36 k-points, bands at 61 k-points): 8 s on 16 vCPUs (AMD EPYC).", "Our DFT code, r²SCAN single point with band energies (12 atoms, 36 k-points, bands at 5 k-points): 16 s on 4 vCPUs (AMD EPYC).", "Our DFT code, HSE06 single point with band energies (12 atoms, 36 k-points, bands at 3 k-points): 1.9 min on 16 vCPUs (Intel Xeon).", "Our DFT code, r²SCAN single point with band energies (12 atoms, 60 k-points, bands at 4 k-points): 12 s on 4 vCPUs (Intel Xeon).", "Our DFT code, r²SCAN DFPT Γ-point phonons, permittivity and Born charges with their ground state (12 atoms, 60 k-points, further k-points of its own for the field's response): 95 s on 16 vCPUs (Intel Xeon).", "pydefect, finite-size charge corrections, 15 runs: 2 s each on 4 vCPUs (Intel Xeon), summing to 30 s.", "Its runs, timed or not, include those on the perfect crystal, and any on an element, but not those behind its hull of competing phases."]}}